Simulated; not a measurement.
{"formula": "RhTe2", "space_group": "C2/m", "property": "optical response and colour of a metal", "method": {"name": "r²SCAN", "program": "dft", "known_error": "In our tests on 21 metals, its reflectance near 633 nm missed the measured one by 4 percentage points in the median, but by 19 to 28 in copper, TiN and AuAl₂, and in an earlier test by 38 in VN."}, "notes": ["The spectrum is that of independent particles, without local fields or spin–orbit coupling. The free electrons' damping isn't calculated, but taken as 0.1 eV. The transitions between bands are smeared by 0.1 eV, and their lifetimes, which would smooth peaks and dips, are left out.", "A reflectance is a flat surface's at normal incidence, and the colour is that of its mirror reflection in daylight. They and ε are means over polarisations. The film is free-standing and has that mean ε, and the sunlight is AM1.5G. The sphere is far smaller than the wavelength, and a value for a range is a mean over photon energy.", "The lowest plasmon is taken as the first energy at which ε₁ rises through zero with an ε₂ under 2, or under 5 if that zero is sharp. The strongest peak of energy loss can lie far higher. Over 8 eV ε₁ often grazes zero, so the plasmon can be many eV wide, and another zero could have counted. Its energy hasn't been tested against measurement."], "structure": {"cell": {"a": 20.063, "b": 4.018, "c": 5.383, "beta": 90.09}, "sites": [["Rh", "2a", 0, 0, 0], ["Rh", "4i", 0.341, 0, 0.5095], ["Te", "4i", 0.1207, 0, 0.208], ["Te", "4i", 0.2178, 0, 0.7374], ["Te", "4i", 0.4561, 0, 0.2828]], "relaxed_in": "r²SCAN", "starting_structure": "a calculated one from the Alexandria database"}, "values": {"unscreened_plasma_energy_of_free_electrons_eV": 2.33, "least_unscreened_plasma_energy_over_polarisations_eV": 1.11, "polarisation_of_plasmon_and_onset": "in the direction in which the crystal conducts best", "lowest_plasmon_eV": 18.64, "interband_onset_eV": null, "reflectance_percent": {"450 nm": 56, "550 nm": 54, "633 nm": 53, "650 nm": 52}, "permittivity_at_633_nm": {"ε1": 12, "ε2": 25}, "interband_ε2": {"0.5 eV": 23, "0.75 eV": 18, "1 eV": 22, "1.25 eV": 21, "1.5 eV": 21, "2 eV": 25, "3 eV": 18, "5 eV": 5.8}, "colour_CIELAB": {"L*": 78, "a*": 0, "b*": -2, "C*": 2}, "sunlight_absorbed_by_an_opaque_piece_percent": 48, "daylight_through_a_10_nm_film_percent": 17, "width_of_hyperbolic_range_eV": 0.05, "absorption_of_a_small_sphere_in_water_um2_per_um3": {"400 to 700 nm": 10, "700 to 1350 nm": 3.5}, "mean_interband_ε2_from_800_to_2500_nm": 21}, "ground_state": {"method": "r²SCAN", "program": "dft", "energy_above_hull_meV_per_atom": 0, "magnetic_order": "none"}, "notes_on_the_results": {"notes": ["The free electrons' plasma energy is 2.33 eV (3.0 at 43° from a, 2.5 along b and 1.1 at 43° from c). The plasmon is given for light polarised in the direction in which the crystal conducts best. That polarisation's ε₁ first rises through zero at 0.68 eV, but with an ε₂ of 35 that is too damped to count as a plasmon. The lowest zero that is sharp, or has little loss, is the plasmon at 18.64 eV.", "Up to 8 eV, the mean ε₂ of the transitions between bands has a local peak of 26 at 2.1 eV. For light polarised in the direction in which the crystal conducts best, the ε₂ of the transitions between bands is already over 1 at 0.3 eV, the lowest energy that is looked at, so no onset is given. A clear window, in which it stays under 1 just above the plasmon, is looked for only where the plasmon lies under 5 eV.", "At 633 nm, depending on the polarisation, the reflectance runs from 51 to 57%, a contrast of 6 points.", "The absorption of a small sphere of it in water has no strong, clear peak between 0.5 and 5 eV, but rises to 84 μm² per μm³ by 5 eV. The sphere's plasmon needs ε₁ near −3.5 and a small ε₂.", "From 0.3 eV, the lowest energy that is looked at, to 0.35 eV the crystal is hyperbolic: ε₁ is negative for one polarisation and positive for another, and in both larger in size than ε₂. The loss matters least at 0.30 eV, where ε is −33 + 26i along b and 29 + 12i at 42° from a. Its upper end is set by the negative ε₁, and just beyond it ε is −16 + 18i along b."]}, "run_times": {"this_property": ["r²SCAN single point with independent-particle optics (9 atoms, 336 k-points, 168-point k-mesh for the optics, 151 bands, k·p interpolation between the k-points): 41 s on 16 vCPUs (AMD EPYC)."]}}